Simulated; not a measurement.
{"formula": "Sn2TeS6", "space_group": "P-31m", "property": "spin–orbit splittings at the band edges", "method": {"name": "r²SCAN with spin–orbit coupling", "program": "dft", "known_error": "In our tests on 11 semiconductors with no atom heavier than tellurium, r²SCAN's split-off energies were typically 5% under the measured ones (in Carrier and Wei, arXiv:cond-mat/0403409), while its gaps are usually too narrow, and its spin splittings have had only one test against measurement (Sakano et al., arXiv:1205.3005)."}, "notes": ["The bands, and so the gap, were made self-consistent with spin–orbit coupling, with no atom moved.", "The crystal has an inversion, which with time reversal keeps every level twofold, so no band's spins are split.", "Coordinates of k are in the reciprocal axes of the conventional cell.", "The remaining notes are on the crystal's structure and ground state.", "Without spin–orbit coupling, a narrow gap in r²SCAN+rVV10 of a compound of Sb, Te, Hg or Tl can be too wide as well as too narrow."], "values": {"r²SCAN_gap_without_the_coupling_eV": 0.98, "r²SCAN_gap_with_the_coupling_eV": 0.97, "valence_top_at": "A", "conduction_bottom_at": "near k = (0.65, −0.29, 0.33)", "valence_spin_splitting_meV": 0, "valence_spin_splitting_coefficient_α_eV_Å": 0, "conduction_spin_splitting_meV": 0, "conduction_spin_splitting_coefficient_α_eV_Å": 0}, "structure": {"cell": {"a": 6.427, "c": 5.988}, "sites": [["Sn", "2c", "1/3", "2/3", 0], ["Te", "1a", 0, 0, 0], ["S", "6k", 0.3456, 0, 0.2485]], "relaxed_in": "r²SCAN+rVV10", "starting_structure": "a calculated one from the Alexandria database"}, "ground_state": {"method": "r²SCAN+rVV10", "program": "dft", "energy_above_hull_meV_per_atom": 38, "magnetic_order": "none"}, "notes_on_the_results": {"notes": ["Without the coupling, neither edge is a threefold level that lies clear of the other bands, so no split-off energy is given."]}, "run_times": {"this_property": ["r²SCAN single point, 2 runs (9 atoms): 7 s (4×4×4 k-mesh) and 16 s (252 k-points) on 4 vCPUs (AMD EPYC).", "r²SCAN single point with band energies, 4 runs (9 atoms, 4×4×4 k-mesh): from 12 s (bands at 21 k-points) to 16 s (bands at 45 k-points) on 4 vCPUs (AMD EPYC), summing to 56 s.", "r²SCAN+SOC single point with band energies (9 atoms, 4×4×4 k-mesh, with a search for the band edges over many further k-points): 9 s on 16 vCPUs (AMD EPYC).", "Together these used 7.7 vCPU-minutes."]}}